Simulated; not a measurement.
{"formula": "C7H5N4Tl", "space_group": "C2/c", "property": "orbital make-up of the electronic states", "method": {"name": "r²SCAN+rVV10, with Löwdin's projections of the states", "program": "our DFT code", "known_error": "In our tests on 61 crystals, our DFT code and VASP agreed within 0.05 eV on a centre and 1 point on a share nine times in ten, but another choice of orbitals often changes a share by 10 to 60% of itself, and typically moves a centre by 0.1 eV, or by 0.3 for an early metal's d and 0.7 for a metal's p."}, "notes": ["Our DFT code projects the states on free atoms' orbitals, made orthogonal by Löwdin's method, and our own script averages over energy, so counts and shares are approximate.", "A shell's centre is the mean energy of the middle 80% of its filled states, over all its element's atoms, and its marks are the means around their 10% and 90% points. Its count includes its share of the bonds, so a formally empty shell has one too.", "What a shell has below the lowest energy that is counted, as in the 2s bands of N, O and F, is left out, so its count can be short.", "Energies are from the valence-band top, and states are counted down to −12 eV, or −17 for Tl 6s. A shell may have gaps between its marks, so its centre is a mean and needn't be a level. Weight in a distant band can pull a mark far out, and the centre too.", "The shares of the highest filled and the lowest empty state are means over any states that are degenerate with them. Those within 0.3 eV can differ, since a flatter band nearby can outweigh that state.", "The rest of the states lies in shells that aren't named, such as most elements' outer s, or in no orbital, as between the atoms.", "These states are calculated without spin–orbit coupling, which would split Tl 6p.", "The remaining notes are on the crystal's structure and ground state.", "The gap in r²SCAN+rVV10 is typically 20 to 30% too narrow, by our tests.", "With spin–orbit coupling a gap in r²SCAN+rVV10 is usually too narrow, so it needn't be nearer the real one than the gap without."], "caution": "The crystal's structure or ground state is in some doubt; see the notes after the results.", "values": {"filled_shells": {"Tl 6s": {"electrons_per_atom": 1.9, "centre_eV": -2.79, "lower_mark_eV": -5.4, "upper_mark_eV": -0.4}, "Tl 6p": {"electrons_per_atom": 0.6, "centre_eV": -3.38, "lower_mark_eV": -7.0, "upper_mark_eV": -1.3}, "C 2p": {"electrons_per_atom": 2.8, "centre_eV": -4.52, "lower_mark_eV": -9.6, "upper_mark_eV": -0.7}, "N 2p": {"electrons_per_atom": 3.3, "centre_eV": -3.91, "lower_mark_eV": -10.0, "upper_mark_eV": -0.9}, "H 1s": {"electrons_per_atom": 0.7, "centre_eV": -5.5, "lower_mark_eV": -9.6, "upper_mark_eV": -2.9}}, "shares_within_0.3_eV_of_the_valence_band_top_percent": {"C 2p": 58, "N 2p": 32, "Tl 6s": 7, "Tl 6p": 1, "the rest": 3}, "shares_within_0.3_eV_of_the_conduction_band_bottom_percent": {"C 2p": 49, "N 2p": 24, "Tl 6p": 22, "the rest": 5}, "shares_of_the_highest_filled_state_percent": {"N 2p": 57, "Tl 6s": 30, "C 2p": 2, "Tl 6p": 1, "the rest": 11}, "shares_of_the_lowest_empty_state_percent": {"C 2p": 53, "Tl 6p": 27, "N 2p": 16, "the rest": 3}}, "structure": {"cell": {"a": 32.35, "b": 3.776, "c": 12.617, "beta": 98.43}, "sites": [["Tl", "8f", 0.0384, 0.0115, 0.3958], ["C", "8f", 0.0979, 0.3763, 0.1455], ["C", "8f", 0.1382, 0.237, 0.1272], ["C", "8f", 0.1506, 0.2478, 0.0257], ["C", "8f", 0.1652, 0.0957, 0.2134], ["C", "8f", 0.1898, 0.1208, 0.0116], ["C", "8f", 0.2041, -0.0327, 0.1986], ["C", "8f", 0.2165, -0.0197, 0.0977], ["N", "8f", 0.0356, 0.4256, 0.6194], ["N", "8f", 0.0487, 0.4285, 0.723], ["N", "8f", 0.0661, 0.4531, 0.0681], ["N", "8f", 0.0877, 0.4487, 0.2424], ["H", "8f", 0.1303, 0.3645, 0.9586], ["H", "8f", 0.155, 0.0865, 0.2914], ["H", "8f", 0.1996, 0.1347, 0.9332], ["H", "8f", 0.2248, 0.1444, 0.7654], ["H", "8f", 0.247, 0.1198, 0.5863]], "relaxed_in": "r²SCAN+rVV10", "starting_structure": "a measured one from the Crystallography Open Database"}, "ground_state": {"method": "r²SCAN+rVV10", "program": "our DFT code", "energy_above_hull_meV_per_atom": 243, "magnetic_order": "none"}, "notes_on_the_results": {"notes": ["The remaining notes are on the crystal's structure and ground state.", "The ground state's band edges weren't searched for again with spin–orbit coupling, so its gap with that may be too wide."]}, "run_times": {"this_property": ["Our DFT code, r²SCAN+rVV10 single point with density of states (68 atoms, 147 k-points, 1,125-point k-mesh for the density of states): 8.7 min on 16 vCPUs (AMD EPYC)."]}}